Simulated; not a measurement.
{"formula": "La2MgIr3As4", "space_group": "P-4m2", "property": "Bader charges", "method": {"name": "r²SCAN, with Bader's analysis of the density", "program": "our DFT code", "known_error": "In our tests on over 100 crystals, our DFT code's and VASP's mean charges of an element differed by 0.01 e in the median, and by about 0.3 e at most, in perchlorates, where our DFT code's match a calculation with all the electrons."}, "notes": ["Sites are numbered by element in the order of the structure's list, and are given only where an element's atoms differ by 0.05 e or more.", "A Bader charge is not an oxidation state: in a salt it's usually smaller, and in an alloy it also counts how the atoms share the space.", "Our own script averages the atoms' charges, and gives any maximum of the density on a bond between two like atoms of a non-metal or metalloid to those atoms.", "Electrons between the atoms, as in an electride, count as an atom's unless the density has a maximum there.", "The values leave out spin–orbit coupling."], "values": {"mean_charges_e": {"La": 1.59, "Mg": 1.61, "Ir": -0.93, "As": -0.5}, "charges_of_unlike_sites_e": {"Ir1": -1.12, "Ir2": -0.83, "As1": -0.04, "As2": -0.04, "As3": -0.96}, "mean_basin_volumes_Å3": {"La": 21.2, "Mg": 5.8, "Ir": 22.4, "As": 19.8}}, "structure": {"cell": {"a": 4.362, "c": 10.215}, "sites": [["La", "2g", 0, 0.5, 0.2619], ["Mg", "1a", 0, 0, 0], ["Ir", "1b", 0.5, 0.5, 0], ["Ir", "2g", 0, 0.5, 0.6114], ["As", "1c", 0.5, 0.5, 0.5], ["As", "1d", 0, 0, 0.5], ["As", "2g", 0, 0.5, 0.8562]], "relaxed_in": "r²SCAN", "starting_structure": "a calculated one from the Alexandria database"}, "ground_state": {"method": "r²SCAN", "program": "our DFT code", "energy_above_hull_meV_per_atom": 76, "magnetic_order": "none"}, "run_times": {"this_property": ["Our DFT code, r²SCAN single point with Bader charges (10 atoms, 432 k-points): 39 s on 4 vCPUs (AMD EPYC)."]}}